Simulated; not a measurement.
{"property": "capture of carriers at a defect's level", "host": "silicon", "formula": "Si", "space_group": "Fd-3m", "defect": "Au on a site of Si next to In on a site of Si", "symbol": "Au_Si–In_Si", "level": "(-1/-2)", "series": ["Capture at the levels of Au_Si–In_Si in silicon", "Capture at the (-1/-2) level of Au_Si in silicon, alone and with a neighbouring defect", "Capture at the (-1/-2) level of In_Si in silicon, alone and with a neighbouring defect"], "method": "Every value is calculated by DFT, and not measured, in our plane-wave PAW DFT code. Each is under its method's name: the screened hybrid HSE06; DD-r²SCAN, which is r²SCAN with a share of 1/ε∞ = 0.089 of unscreened exact exchange; the middle-range hybrid HISS; or plain r²SCAN, whose gap is too narrow. The cell has 216 sites, on r²SCAN's lattice, with a shifted 2×2×2 k-mesh and smooth cutoffs centred on 330 eV (HSE06 and HISS) and 420 eV (DD-r²SCAN and r²SCAN). Each charge's start came from a search of many sites, shapes and spins in r²SCAN and HSE06, on an earlier build. HSE06 relaxed those starts. To find two states that a downhill path joins, one charge's structure is then given the other charge and relaxed. Each method relaxed both states at those spins, and followed each along the line through the minima, with closed shells kept unpolarised. Lower electronic states were searched for at both minima's structures, and not at the other points. The points take a looser SCF tolerance than the default, which moved a test's energy by under 0.2 meV. Where the carrier leaves its orbital on the defect, the difference of the two curves is extended as a straight line. Levels have Kumagai and Oba's correction (Phys. Rev. B 89, 195205), and count from that method's own band edges. Cross-sections follow Alkauskas, Yan and Van de Walle (Phys. Rev. B 90, 075202), on each method's anharmonic curves. All take HSE06's electron–phonon coupling with the bands within 26 meV of the edge, uncorrected for the cell's charge, and a point charge's Sommerfeld factor at HSE06's harmonic mean mass. That analysis is by our own code. There is no spin–orbit coupling, dispersion term, vibrational entropy or narrowing of the gap by vibrations.", "lab_check": {"result": "This kind missed most of the marks that were set before it was compared with measurements. Only its levels passed. The figures are HSE06's, mostly for Si, Ge and GaN, and no gate oxide or silicon nitride was checked.", "levels": "Passed in HSE06 and DD-r²SCAN, and missed in the other two. 55 of 57 were found, and missed by 0.13 eV on average (10% of the gap), and by up to 0.67. DD-r²SCAN's missed by 0.13, HISS's by 0.18 and r²SCAN's by 0.28. Differences within a host missed by 0.14 eV, which is 90% of their mean size, though those over 0.2 eV had the right sign in 93% of pairs. The only three in oxides (Ga₂O₃ and ZnO) were all about 0.4 eV too shallow (34 to 71% of their depth). HSE06's gaps of GaN and AlN are 8% too narrow, and the other hybrids' 5 to 16% too wide. Oxides' gaps may be further off.", "relaxation_energies": "Missed. 20 were too large by 0.17 eV on average (53% of the measured mean), as an offset and not a factor, and the other hybrids' were larger still. In GaN about 0.07 eV of that comes from how the measured ones are defined. Changes within a host were good to 28%, and those over 0.1 eV had the right sign in 96% of pairs. Ten phonon energies were 37% too low, largely as they leave out the ions beyond the cell.", "light": "Missed. All 16 energies were too low, by 0.45 eV on average (17%; DD-r²SCAN's missed by 12% and HISS's by 11%) and by up to 1.3 in ZnO, though changes over 0.2 eV within a host all had the right sign. Ten widths in GaN were within 11% on average, but their order was unreliable.", "cross_sections": "Missed badly. 30 of 44 got a value. The 16 that release under three times their relaxation energy were off by a median factor of 10, and by up to 10⁵. The other 14 were off by a median factor of about 6,000, and by up to 10¹⁰ or more, nearly all too low, as were all 7 at attractive centres.", "barriers": "Missed. The cross-sections' own had a value for only 11, which missed by 0.02 eV on average, or as much as their size. Of the 16 classical barriers on the curves, 8 were under 0.1 eV, and the rest were 0.12 to 2.3 eV. So a high barrier or a small cross-section here doesn't show that the real capture is slow."}, "known_error": "A random sample, of 69 levels of 25 defects, was repeated in HSE06 in a cell about twice as large, at one k-point. In gaps over 2 eV the levels moved by 0.3% of the gap on average, the relaxation energies by 1.5% of their mean and the barriers by 5% of theirs. In narrower gaps those were 1.3%, 7% and 27%, the last mostly in a few cases. Cross-sections typically moved under twofold, but at worst by over 10⁵ (in Ge). By the later, fuller set of those repeats, about one in nine distances between the minima, and one in seven Huang–Rhys factors, moved by 10% or more. Searching 26 crossings in all coordinates changed their barriers by about 20% of their mean, and lowered 5 by over 0.1 eV. In a small cell, VASP's HSE06 repeated 172 sums of the two relaxation energies to 0.3% of their mean in the wider gaps, and to 0.5% in the narrower. In one more it ended in another electronic state, and was 55% higher. A barrier that rests on an extended curve is rough. Searching 61 defects again, with three times the random moves, found a lower state at 7 of their 183 stable charges (4%).", "definitions": "Q is the mass-weighted distance along the straight line from the higher charge's minimum (x = 0) to the lower's (x = 1). A charge's relaxation energy is its energy at the other's structure above its own minimum. Its phonon energy is from the cell's curvature along Q about that minimum, and its Huang–Rhys factor counts the phonons in its relaxation. A barrier on the curves is the least classical energy at which the two states meet, with the carrier at its band's edge. Tunnelling or a crossing off the line can make a real activation energy far lower, and a repulsive centre's field adds to it. Marcus's is (released − λ)²/4λ, for the mean relaxation energy λ, where the two are within twofold. A capture is inverted if it releases more than the final charge's relaxation energy. Light's energies are vertical ones, between the level and that band's edge. They're given where they lie in the gap and both charges keep the carrier on the defect, and don't show that it glows. A width is at half height, for a Gaussian. It takes one vibration along the line for all those in the cell, and so is narrower than they would give wherever soft and stiff ones both take part. A cross-section is for direct capture by many phonons alone, into one final structure, and is the coefficient over √(3kT/m), with the density-of-states mass. It leaves out capture through excited or hydrogen-like states, other vibrations, Auger capture and light, so a real one can be far larger. The carrier is taken to be in its band, though many oxides trap holes by themselves. A host's atom between the sites, with an empty site beside it, has sometimes just swung aside by about 1 Å, with its bonds whole. A small v is a vacancy.", "notes_with_values_in_HSE06_unless_they_name_another_method": ["Some of these results are doubtful; see the notes after them."], "band_gap_eV": {"HSE06": 1.14, "DD-r²SCAN": 1.15, "HISS": 1.42, "r²SCAN": 0.77}, "level_above_valence_band_eV": {"HSE06": 1.09, "DD-r²SCAN": 1.09, "HISS": 1.28, "r²SCAN": 0.9}, "distance_between_the_minima_u½Å": {"HSE06": 2.43, "DD-r²SCAN": 2.32, "HISS": 2.41, "r²SCAN": 2.22}, "longest_move_of_an_atom_Å": {"HSE06": 0.12, "DD-r²SCAN": 0.12, "HISS": 0.12, "r²SCAN": 0.11}, "states": [{"charge": -1, "net_spin_μB": 1, "structure_in_HSE06": "One Au lies 0.43 Å from a 4-fold site of Si, with 3 Si at 2.36 to 2.41 Å and 1 In at 2.75 Å. One In lies on a 4-fold site of Si, with 3 Si at 2.53 Å and 1 Au at 2.75 Å. Those two atoms are 2.75 Å apart.", "relaxation_energy_eV": {"HSE06": 0.13, "DD-r²SCAN": 0.13, "HISS": 0.15, "r²SCAN": 0.08}, "phonon_energy_meV": {"HSE06": 14, "DD-r²SCAN": 14, "HISS": 15, "r²SCAN": 14}, "Huang_Rhys_factor": {"HSE06": 9.4, "DD-r²SCAN": 8.8, "HISS": 10.0, "r²SCAN": 5.7}}, {"charge": -2, "net_spin_μB": 0, "structure_in_HSE06": "One Au lies 0.45 Å from a 4-fold site of Si, with 3 Si at 2.35 Å and 1 In at 2.72 Å. One In lies on a 4-fold site of Si, with 3 Si at 2.53 to 2.54 Å and 1 Au at 2.72 Å. Those two atoms are 2.72 Å apart.", "relaxation_energy_eV": {"HSE06": 0.13, "DD-r²SCAN": 0.12, "HISS": 0.15, "r²SCAN": 0.11}, "phonon_energy_meV": {"HSE06": 14, "DD-r²SCAN": 14, "HISS": 15, "r²SCAN": 14}, "Huang_Rhys_factor": {"HSE06": 9.4, "DD-r²SCAN": 8.8, "HISS": 9.9, "r²SCAN": 7.7}}], "electron_capture": {"reaction": "Au_Si–In_Si(-1) + e⁻ → Au_Si–In_Si(-2)", "centre": "repulsive", "energy_released_eV": {"HSE06": 0.05, "DD-r²SCAN": 0.06, "HISS": 0.14, "r²SCAN": -0.12}, "barrier_rests_on_an_extended_curve_in": "r²SCAN", "barrier_on_the_curves_eV": {"HSE06": 0.01, "DD-r²SCAN": 0.01, "HISS": 0.0, "r²SCAN": 0.14}, "Marcus's_barrier_eV": {"HSE06": 0.01, "DD-r²SCAN": 0.01, "HISS": 0.0, "r²SCAN": 0.13}, "absorbed_light_that_frees_the_carrier_eV": {"HSE06": 0.18, "DD-r²SCAN": 0.18, "HISS": 0.29}, "direct_multiphonon_cross_section_at_300_K_cm²": {"HSE06": 1.7e-17, "DD-r²SCAN": 1.9e-17, "HISS": 4.7e-17, "r²SCAN": 5.7e-20}, "its_range_among_the_hybrids_in_decades": 0.4, "in_HSE06": {"coupling_eV_per_u½Å": 0.0052, "coupling_taken_at": "Au_Si–In_Si(-2)", "Sommerfeld_factor_at_300_K": 0.034, "coefficient_at_300_K_cm³_per_s": 3.6e-10, "cross_section_cm²": {"150 K": 6.4e-18, "450 K": 2.4e-17}, "its_activation_energy_near_300_K_eV": 0.03}}, "hole_capture": {"reaction": "Au_Si–In_Si(-2) + h⁺ → Au_Si–In_Si(-1)", "centre": "attractive", "energy_released_eV": {"HSE06": 1.09, "DD-r²SCAN": 1.09, "HISS": 1.28, "r²SCAN": 0.9}, "barrier_rests_on_an_extended_curve_in": "HSE06, DD-r²SCAN, HISS and r²SCAN", "barrier_on_the_curves_eV": {"HSE06": 1.97, "DD-r²SCAN": 2.07, "HISS": 2.37}, "Marcus's_barrier_eV": {"HSE06": 1.77, "DD-r²SCAN": 1.87, "HISS": 2.18, "r²SCAN": 1.76}, "emitted_light_eV": {"HSE06": 0.96, "DD-r²SCAN": 0.96, "HISS": 1.13}, "its_width_at_0_K_eV": {"HSE06": 0.1, "DD-r²SCAN": 0.1, "HISS": 0.11}, "doubts_on_the_cross_section": "In HSE06 the capture releases over three times its relaxation energy, where one vibration gives far too little, and other routes usually take over. An attractive centre often captures much faster through its hydrogen-like states.", "direct_multiphonon_cross_section_at_300_K_cm²": {"HSE06": "under 1e-24", "DD-r²SCAN": "under 1e-24", "HISS": "under 1e-24"}, "in_HSE06": {"coupling_eV_per_u½Å": 0.016, "coupling_taken_at": "Au_Si–In_Si(-1)", "Sommerfeld_factor_at_300_K": 14.0}}, "agreement_between_methods": {"the_level_lies": {"in the gap's upper half": "HSE06, DD-r²SCAN and HISS", "outside the gap": "r²SCAN"}, "the_lower_barrier_on_the_curves_is": {"the electron's": "HSE06, DD-r²SCAN, HISS and r²SCAN"}, "the_electron's_capture_is": {"not inverted": "HSE06, DD-r²SCAN, HISS and r²SCAN"}, "the_hole's_capture_is": {"inverted": "HSE06, DD-r²SCAN, HISS and r²SCAN"}, "range_of_λ_among_the_hybrids_as_percent_of_its_mean": 17}, "atoms_in_HSE06": {"orbital_that_takes_the_carrier": "By Löwdin's projections at x = 0.5 and one k-point, which can make like atoms differ, it has 31% on Si3 (mostly p), 10% on Si2 (mostly p), 10% on Au1 (mostly d) and 5% on Si1 (mostly p), and 12% on the half of the atoms that is furthest from the defect.", "bonds_and_near_distances_that_change_most_Å_from_-1_to_-2": ["Si3–Au1 2.412 → 2.352", "Au1–In1 2.749 → 2.719", "Si1–Si7 2.349 → 2.322", "Si8–Si2 2.348 → 2.322", "Si3–Si9 2.345 → 2.322", "Si3–Si10 2.345 → 2.322"], "columns": "atom | place at x = 0, in Å from the defect's middle | move to x = 1, in Å | moments at x = 0 and 1, in μB", "nearest_atoms": ["Au1 | 0.84 0.77 0.77 | -0.08 0.07 0.07 | 0.20 0.00", "In1 | -0.84 -0.77 -0.77 | 0.04 0.03 0.03 | 0.01 0.00", "Si1 | 1.85 -0.93 2.05 | 0.03 0.02 -0.10 | 0.06 0.00", "Si2 | 1.85 2.05 -0.93 | 0.03 -0.10 0.02 | 0.06 0.00", "Si3 | -0.91 1.94 1.94 | -0.07 0.01 0.01 | 0.20 0.00", "Si4 | -2.27 -2.21 0.74 | 0.01 0.01 -0.01 | 0.01 0.00", "Si5 | -2.27 0.74 -2.21 | 0.01 -0.01 0.02 | 0.01 0.00", "Si6 | 0.67 -2.21 -2.21 | 0.00 0.01 0.01 | 0.03 0.00", "Si7 | 3.23 -2.17 0.61 | 0.04 -0.03 -0.01 | 0.03 0.00", "Si8 | 3.23 0.61 -2.17 | 0.04 -0.01 -0.03 | 0.03 0.00", "Si9 | -2.23 3.31 0.57 | -0.04 0.03 0.03 | 0.03 0.00", "Si10 | -2.23 0.57 3.31 | -0.04 0.03 0.02 | 0.03 0.00"]}, "curves_in_HSE06": {"columns": "x | Q in u½Å | the cell's energy in eV above its own minimum, of Au_Si–In_Si(-1) | of Au_Si–In_Si(-2). Brackets mark a point that the curve leaves out, as one charge's electrons are changing their state there or before it, and a dash one that wasn't obtained.", "points": ["-4.18 | -10.15 | 2.585 | –", "-3.08 | -7.47 | 1.400 | (1.948)", "-2.04 | -4.96 | 0.609 | (1.112)", "-1.02 | -2.47 | 0.147 | 0.506", "0.00 | 0.00 | 0.000 | 0.128", "0.25 | 0.61 | 0.008 | 0.073", "0.50 | 1.21 | 0.033 | 0.033", "0.75 | 1.82 | 0.075 | 0.008", "1.00 | 2.43 | 0.131 | 0.000", "2.04 | 4.94 | (0.203) | 0.145", "3.10 | 7.52 | – | 0.608", "4.16 | 10.09 | – | 1.405", "5.27 | 12.79 | – | 2.599"]}, "host_crystal": {"primitive_cell_Å": ["0.0000 2.7221 -2.7221", "-2.7221 -2.7221 0.0000", "0.0000 2.7221 2.7221"], "supercell_matrix": [[-3, -6, -3], [-3, 0, 3], [-3, 0, -3]], "nearest_image_Å": 16.3, "means_over_directions_in_HSE06": {"optical_permittivity": 11.22, "static_permittivity": 11.2}, "masses_of_one_band_and_valley_in_HSE06": {"electron": {"density_of_states": 0.32, "harmonic_mean": 0.26}, "hole": {"density_of_states": 0.57, "harmonic_mean": 0.22}}}, "notes_on_the_results": {"notes_with_values_in_HSE06_unless_they_name_another_method": ["In r²SCAN the level lies outside the gap, so one of the two charges would give up its carrier to a band."]}, "run_times": ["HSE06 relaxation and search for lower electronic states in our DFT code, 3 runs (216 atoms): 36 to 63 s each on one H100.", "HSE06 in our DFT code: both charges' relaxations, the points of both curves, and the searches for lower electronic states (216 atoms): 282 s on one H100.", "HSE06 relaxation of the perfect supercell, and band edges in the primitive cell, in our DFT code (216 atoms): 14 s on one H100.", "HSE06 electron–phonon couplings with the band edges in our DFT code (216 atoms): 258 s on one H100.", "DD-r²SCAN in our DFT code: both charges' relaxations, the points of both curves, and the searches for lower electronic states (216 atoms): 603 s on one H100.", "DD-r²SCAN relaxation of the perfect supercell, and band edges in the primitive cell, in our DFT code (216 atoms): 18 s on one H100.", "HISS in our DFT code: both charges' relaxations, the points of both curves, and the searches for lower electronic states (216 atoms): 307 s on one H100.", "HISS relaxation of the perfect supercell, and band edges in the primitive cell, in our DFT code (216 atoms): 37 s on one H200.", "r²SCAN in our DFT code: both charges' relaxations, the points of both curves, and the searches for lower electronic states (216 atoms): 12,384 s on 32 vCPUs (Intel Xeon).", "r²SCAN relaxation of the perfect supercell, and band edges in the primitive cell, in our DFT code (216 atoms): 38 s on 32 vCPUs (AMD EPYC)."]}